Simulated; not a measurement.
{"formula": "Ti2Pd2Cu3", "space_group": "C2/m", "property": "orbital make-up of the electronic states", "method": {"name": "r²SCAN, with Löwdin's projections of the states", "program": "our DFT code", "known_error": "In our tests on 61 crystals, our DFT code and VASP agreed within 0.05 eV on a centre and 1 point on a share nine times in ten, but another choice of orbitals often changes a share by 10 to 60% of itself, and typically moves a centre by 0.1 eV, or by 0.3 for an early metal's d and 0.7 for a metal's p."}, "notes": ["Our DFT code projects the states on free atoms' orbitals, made orthogonal by Löwdin's method, and our own script averages over energy, so counts and shares are approximate.", "A shell's centre is the mean energy of the middle 80% of its filled states, over all its element's atoms, and its marks are the means around their 10% and 90% points. Its count includes its share of the bonds, so a formally empty shell has one too.", "Energies are from the Fermi level, and states are counted down to −12 eV, or −17 for Ti 3d. A shell may have gaps between its marks, so its centre is a mean and needn't be a level. Weight in a distant band can pull a mark far out, and the centre too.", "Densities of states are of both spins, and are converged to about 5%, except beside narrow peaks and in dips. Those at the Fermi level are averaged over about 0.1 eV, so beside a steep edge they take in its tail.", "The rest of the states lies in shells that aren't named, such as most elements' outer s, or in no orbital, as between the atoms. Most metals' empty p shells aren't projected on, so their neighbours' counts and shares take in part of that weight."], "structure": {"cell": {"a": 8.658, "b": 3.513, "c": 6.376, "beta": 96.46}, "sites": [["Ti", "4i", 0.4176, 0, 0.2803], ["Pd", "4i", 0.1366, 0, 0.4109], ["Cu", "2a", 0, 0, 0], ["Cu", "4i", 0.2948, 0, 0.8782]], "relaxed_in": "r²SCAN", "starting_structure": "a calculated one from the Alexandria database"}, "values": {"filled_shells": {"Ti 3d": {"electrons_per_atom": 2.9, "centre_eV": -2.31, "lower_mark_eV": -5.1, "upper_mark_eV": -0.3}, "Pd 4d": {"electrons_per_atom": 9.2, "centre_eV": -3.83, "lower_mark_eV": -5.3, "upper_mark_eV": -2.1}, "Cu 3d": {"electrons_per_atom": 9.7, "centre_eV": -3.4, "lower_mark_eV": -4.6, "upper_mark_eV": -2.3}}, "states_at_the_fermi_level_per_eV_per_atom": 0.52, "mean_states_per_eV_per_atom_in_ranges_from_the_fermi_level": {"−1.5 to 0 eV": 0.51, "−0.3 to 0 eV": 0.49, "0 to 0.3 eV": 0.58, "0 to 1.5 eV": 0.96}, "shares_at_the_fermi_level_percent": {"Ti 3d": 60, "Cu 3d": 9, "Pd 4d": 8, "the rest": 22}, "states_at_the_fermi_level_per_eV_per_atom_of_its_element": {"Ti 3d": 1.09, "Pd 4d": 0.15, "Cu 3d": 0.11}}, "ground_state": {"method": "r²SCAN", "program": "our DFT code", "energy_above_hull_meV_per_atom": 60, "magnetic_order": "none"}, "notes_on_the_results": {"notes": ["Within 1.5 eV of the Fermi level the density of states, per eV and atom and averaged over about 0.1 eV, is highest (1.35) at +1.45 eV. Within 1.5 eV of the Fermi level it is lowest (0.46) at −0.30 eV."]}, "run_times": {"this_property": ["Our DFT code, r²SCAN single point with density of states (7 atoms, 726 k-points, 4,400-point k-mesh for the density of states): 36 s on 16 vCPUs (AMD EPYC)."]}}